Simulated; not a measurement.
{"formula": "CeSi", "space_group": "Pnma", "property": "relaxed structure and ground state", "method": {"name": "r²SCAN+D4", "program": "dft", "in_general": "The crystal is relaxed with density functional theory in a plane-wave PAW code, using r²SCAN+D4, with spin. That is r²SCAN, a meta-GGA functional, with the D4 correction for dispersion forces. DFT starts from a learned potential's guess (PET-MAD or PET-OMat) where that lies near the starting structure, and from the starting structure too where the guess goes far. A few collinear magnetic orders are tried wherever a moment survives, and the relaxation keeps the starting symmetry unless such an order lowers it. All this is at 0 K, for perfectly ordered crystals, without zero-point energy, spin–orbit coupling or a Hubbard U. D4 adds an attraction between pairs of atoms, whose strength goes by their elements, their numbers of neighbours and their estimated charges, and a term for triples. For many elements the pairs' strength can change abruptly with the number of neighbours, which put steps of up to 40 meV per atom in the energies of their measured crystals as we scaled the cells. Such steps turned up with Be, Na, Mg, K, Ca, Cr, Mn, Fe, Co, Ni, Rb, Sr, Tc, Ru, Pd, In, Sn, Cs, Ba, Eu, Re, Os, Tl and Pb, though seldom with some of them. Smaller ones, of up to about 7 meV per atom, also turned up with some of the other elements, most often Mo and W."}, "notes": ["r²SCAN leaves the 4f electron of trivalent Ce at the Fermi level, which can make an insulator a metal. A partly filled 4f shell has several states in r²SCAN, and a calculation can end in one that is up to 0.1 eV per atom above the lowest."], "values": {"volume_Å3_per_atom": 24.18, "density_g_per_cm3": 5.78, "formation_energy_eV_per_atom": -0.744, "band_gap_eV": 0.0, "magnetic_order": "antiferromagnetic", "net_spin_moment_μB_per_formula_unit": 0.0, "largest_atomic_spin_moment_μB": 1.04}, "structure": {"cell": {"a": 8.283, "b": 3.934, "c": 5.936}, "sites": [["Ce", "4c", 0.18, 0.25, 0.1135], ["Si", "4c", 0.0332, 0.25, 0.6169]], "relaxed_in": "r²SCAN+D4", "starting_structure": "a measured one from the Crystallography Open Database", "before_relaxation": {"space_group": "Pnma", "cell": {"a": 8.3, "b": 3.955, "c": 5.952}, "sites": [["Ce", "4c", 0.1794, 0.25, 0.113], ["Si", "4c", 0.0336, 0.25, 0.6205]]}}, "measured": ["Measured at an unlisted temperature: a = 8.300 Å, b = 3.955 Å and c = 5.952 Å (Schobinger-Papamantellos and Buschow, Journal of Magnetism and Magnetic Materials 130, 242, 1994; COD 1528027). The relaxed volume is 1.0% smaller. In the measured cell, the relaxed fractional coordinates put every atom within 0.03 Å of its measured place."], "notes_on_the_results": {"notes": ["Relaxed CeSi: space group Pnma, 8 atoms in the primitive cell, 24.18 Å³ per atom, 5.78 g/cm³", "Neighbours: Ce has 7 Si at 3.08 to 3.23 Å and 8 Ce (4 at 3.74, 2 at 3.82 and 2 at 3.93 Å). Si has 2 Si at 2.47 Å (106° apart) and 7 Ce at 3.08 to 3.23 Å.", "Formation energy: −0.744 eV per atom, from fcc Ce (space group Fm-3m) and Si (space group Fd-3m).", "Magnetism: undecided, since the lowest states are too close to rank with confidence. One has a net moment of 1.4 μB per formula unit, and the results here are for another, which is antiferromagnetic, with no net moment. Spins are opposed in half of the Ce–Ce pairs at 3.74 Å and in none at 3.82 Å. The moments within atomic spheres, whose radii are about 0.4 of each atom's shortest bond and so grow with it, are Ce ±1.04 μB.", "This is the lowest state found from 15 collinear starts. On the structure relaxed from parallel spins, rougher runs with fewer k-points give the states these energies in meV per Ce, by the share of Ce–Ce pairs that are opposed: this order (half at 3.75 Å, none at 3.81 Å and half at 4.43 Å), −2.0; parallel, 0; half at 3.75 Å, 1/4 at 3.81 Å and 1/4 at 4.43 Å, +3.7; half at 3.75 Å, half at 3.81 Å and none at 4.43 Å, +9.7; all at 3.75 Å, none at 3.81 Å and all at 4.43 Å, +18.0. With each relaxed and with the full k-points, this state lies 2.5 meV per Ce below parallel spins. The list leaves out further states, from +11.2 up.", "This order strains the crystal by up to 0.8% and shifts atoms by up to 0.02 Å, which is averaged out in the structure above.", "Band gap (r²SCAN+D4): none, so it is a metal. The density of states at the Fermi level, averaged over about 0.1 eV, is 1.06 per eV per atom."]}, "run_times": {"this_calculation": ["r²SCAN+D4 single point, 13 runs (8 atoms): from 15 s (168 k-points, light settings) to 5.8 min (168 k-points, spin-polarised, light settings) on 4 vCPUs, summing to 25 min.", "r²SCAN+D4 single point, 12 runs (spin-polarised): from 57 s (16 atoms, 90 k-points, light settings) to 27 min (32 atoms, 56 k-points, light settings) on 16 vCPUs, summing to 62 min.", "r²SCAN+D4 relaxation (8 atoms, 210 k-points, spin-polarised, 6 steps): 2.2 min on 16 vCPUs (Intel Xeon).", "r²SCAN+D4 relaxation, 2 runs (16 atoms, spin-polarised): 15 min (120 k-points, 5 steps) and 26 min (216 k-points, 4 steps) on 32 vCPUs (AMD EPYC).", "r²SCAN+D4 single point, with its SCF unconverged (32 atoms, 56 k-points, spin-polarised, light settings): 4.3 min on 16 vCPUs (Intel Xeon).", "r²SCAN+D4 relaxation, with its SCF unconverged, 2 runs (16 atoms, spin-polarised): 3.1 min (120 k-points) and 3.8 min (216 k-points) on 16 vCPUs.", "r²SCAN+D4 single point with band energies (16 atoms, 216 k-points, bands at 186 k-points, spin-polarised): 9.9 min on 16 vCPUs (AMD EPYC).", "Together these used 46 vCPU-hours."]}}